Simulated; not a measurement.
{"formula": "BaAgScTe3", "space_group": "Cmcm", "property": "lattice thermal conductivity", "of": {"temperature_K": 600}, "method": {"name": "the phonons' Boltzmann equation with three-phonon, four-phonon and isotope scattering, and wave-like tunnelling between branches, on forces from r²SCAN+rVV10", "program": "The DFT code, phono3py 4.13 and FourPhonon 1.3, with our own scripts for the force constants", "known_error": "In our tests near 300 K, some in PBEsol, crystals that were too anharmonic for this method or had imaginary modes came out at 0.3 to 4 times the measured value."}, "notes": ["The crystal is taken as perfectly ordered, and any mixing of its elements on one kind of site, as in a solid solution, would usually lower the conductivity, and greatly if their masses differ widely.", "An element's sites are numbered in the order in which the structure lists them.", "Wavevectors q are in the reciprocal axes of the conventional cell.", "The values leave out spin–orbit coupling.", "The remaining notes are on the crystal's structure and ground state.", "r²SCAN+rVV10 puts Cu's and Ag's filled d levels too high, so such a compound's gap is typically 0.6 to 1.1 eV too narrow, and can close.", "With spin–orbit coupling a gap in r²SCAN+rVV10 is usually too narrow, so it needn't be nearer the real one than the gap without."], "caution": "Some of these results are doubtful; see the notes after them.", "structure": {"cell": {"a": 4.415, "b": 14.772, "c": 11.149}, "sites": [["Ag", "4c", 0, 0.4648, 0.25], ["Ba", "4c", 0, 0.7575, 0.25], ["Sc", "4a", 0, 0, 0], ["Te", "4c", 0, 0.0768, 0.25], ["Te", "8f", 0, 0.3653, 0.0419]], "relaxed_in": "r²SCAN+rVV10", "starting_structure": "a calculated one, made by putting other elements into a structure from the Materials Project or the Crystallography Open Database and relaxing it with the learned potential PET-OMat"}, "values": {"conductivity_W_per_m_K": null}, "ground_state": {"method": "r²SCAN+rVV10", "program": "dft", "energy_above_hull_meV_per_atom": 21, "magnetic_order": "none"}, "notes_on_the_results": {"notes": ["The conductivity isn't settled, since in displacements as large as thermal motion's at 600 K the cubic forces are 32.3% of the harmonic ones, and we trust force constants of the lattice at rest only up to 30%. The fitted force constants give no imaginary phonon.", "Its phonons' widths are on average 8.2% of their frequencies, where we trust this perturbation theory only up to 8%. The solution itself came to 0.67 W/(m K), as a mean over directions. That and the figures below may be far off, and count as no values. In our tests, crystals that were too anharmonic mostly came out at 0.4 to 0.9 times their measured conductivities, but CuI at 4 times. The force constants were fitted to the forces in 118 randomly displaced supercells, with Born charges found by perturbation theory with r²SCAN.", "By direction, the solution came to 0.93 W/(m K) along a, 0.50 along b and 0.59 along c.", "The heat capacity is 1.36 MJ/(m³ K). In displacements as large as classical thermal motion's, the cubic forces are 32% of the harmonic ones. The strongest bonds set that figure, which says little of a loosely held atom. Over all the modes, most of which carry little heat, the phonons' widths are on average 8.2% of their frequencies. Four-phonon collisions make 19% of the scattering of those that carry the heat.", "Half of the heat is carried by phonons below 30 cm⁻¹, and nine tenths below 98, in a spectrum that reaches 218. Half is carried by free paths of over 9.3 nm, in modes that hold 0.96% of the heat capacity. Half is carried by phonons that are faster than 1.6 km/s, and half by those that live longer than 5.3 ps. These medians follow whichever modes still carry the heat, so more scattering can raise them.", "By frequency, in steps of 20 cm⁻¹ from zero, the shares of the heat are 27, 38, 11, 9, 5, 1, 1 and 3%, with 5% above 160. By branch, counted from the lowest at each wavevector, the first 6 carry 23, 18, 24, 3, 3 and 1%, and the other 30 together 28%.", "These are the 8 modes with the largest shares of the heat on this mesh of 750 wavevectors, each with its number of equivalent wavevectors, its frequency, speed and lifetime, and their joint share: branch 3 at q = (0, 1/5, 0), ×2, 14 cm⁻¹, 3.1 km/s, 62 ps, 5.4%; branch 3 at q = (1/15, 0, 0), ×2, 18 cm⁻¹, 3.5 km/s, 29 ps, 3.9%; branch 1 at q = (1/15, 1/5, 0), ×4, 11 cm⁻¹, 1.6 km/s, 65 ps, 3.1%; branch 3 at q = (1/15, 1/5, 0), ×4, 25 cm⁻¹, 3.5 km/s, 10 ps, 2.2%; branch 3 at q = (1/15, 1/5, 1/5), ×8, 30 cm⁻¹, 3.0 km/s, 6.5 ps, 2.0%; branch 3 at q = (1/15, 0, 1/5), ×4, 27 cm⁻¹, 3.2 km/s, 9.3 ps, 1.9%; branch 3 at q = (0, 1/5, 1/5), ×4, 25 cm⁻¹, 3.2 km/s, 7.5 ps, 1.5%; branch 1 at q = (1/15, 0, 0), ×2, 10 cm⁻¹, 1.9 km/s, 38 ps, 1.5%. The modes nearest Γ also stand for the longer waves that the mesh misses, so their shares, and those of the lowest frequencies, depend on the mesh. The four-phonon rates are sampled at random, so the lifetime and share of a mode that is scattered mostly that way can be far off.", "It would be 20% higher without four-phonon scattering, the same with one isotope of each element, and the same by relaxation times, which treat every collision as resisting the flow. Tunnelling between modes gives 25% of it, or 0.17 W/(m K), which is left out of the shares of the heat above. Our own correction for the longest sound waves, which phono3py's mesh samples poorly, gives 9% of the conductivity. In grains of 100 nm, whose walls scatter every phonon, it is 0.58 W/(m K), or 87% as much. That includes 0.17 W/(m K) of tunnelling, which was calculated again with the walls' scattering added to the modes' widths. Of the heat in those grains, tunnelling aside, half is carried below 35 cm⁻¹ and nine tenths below 128, and the lowest three branches carry 59%. With tunnelling, the conductivity within such a grain is 0.82 W/(m K) along a, 0.40 along b and 0.54 along c. Tunnelling isn't calculated again for the mean values without four-phonon scattering and with one isotope of each element, but is held at 0.17 W/(m K).", "By the fitted force constants, the lowest optical mode at Γ is 38 cm⁻¹, moving the atoms mostly along a, with 53% of its kinetic energy on Ag, 32% on Te (32% on Te1) and 14% on Ba; and the lowest mode of the waves that double the cell, at q = (0, 0, 1/2), is 24 cm⁻¹, moving the atoms mostly along b, with 57% of its kinetic energy on Te (40% on Te2 and 17% on Te1), 21% on Ba and 15% on Ag. Under 40 cm⁻¹ the fit can be off by tens of cm⁻¹, and can hide a weak instability. A mode can be low because its atoms are heavy, so these shares needn't show which atom is held most loosely.", "At 600 K its phonons are strongly damped. Heat then also shifts their frequencies, which is left out, and can change the value by a third or more.", "A separate calculation of its harmonic spectrum, by frozen waves, found no imaginary mode at its own wavevectors.", "The remaining notes are on the crystal's structure and ground state.", "The crystal lies 21 meV per atom above another structure of this formula, one from OQMD in space group Pnma."]}, "run_times": {"this_property": ["Drawing of randomly displaced supercells: 2 s on 4 vCPUs (AMD EPYC).", "r²SCAN+rVV10 single point, 122 runs: from 8 s (36 atoms, 2×2×2 k-mesh) to 54 s (60 atoms, 2×2×2 k-mesh) on 16 vCPUs, summing to 52 min.", "r²SCAN DFPT permittivity and Born charges with their ground state (12 atoms, 80 k-points, 240-point k-mesh for the density and further k-points of its own for the field's response): 4.1 min on 16 vCPUs (Intel Xeon).", "phono3py and FourPhonon, phonon Boltzmann transport with three-phonon scattering and randomly sampled four-phonon processes, after a fit of force constants to given forces (12 atoms, 750 three-phonon q-points): 3.5 min on 16 vCPUs (AMD EPYC).", "Together these used 16 vCPU-hours."]}}